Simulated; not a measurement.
{"formula": "MgCo2S4", "space_group": "Fd-3m", "property": "band gap under pressure", "method": {"name": "r²SCAN, from cells of slightly less and more volume with the shape and atoms relaxed, at 0 K", "program": "dft", "known_error": "In our tests of r²SCAN on nine mostly stiff crystals without moments, the gap's dE/d ln V was on average 1.0 eV from the measured one and its dE/dP 7 meV per GPa, though a soft crystal's error per GPa can be many times that."}, "notes": ["The remaining notes are on the crystal's structure and ground state.", "The gap in r²SCAN is typically 20 to 30% too narrow, by our tests."], "caution": "Some of these results are doubtful; see the notes after them.", "structure": {"origin_choice": 2, "cell": {"a": 9.758}, "sites": [["Mg", "8a", 0.125, 0.125, 0.125], ["Co", "16d", 0.5, 0.5, 0.5], ["S", "32e", 0.2674, 0.2674, 0.2674]], "relaxed_in": "r²SCAN", "starting_structure": "a calculated one from the Materials Project"}, "values": {"gap_slope_with_pressure_meV_per_GPa": -10.6, "gap_slope_with_log_volume_eV": 1.14, "least_direct_gap_slope_with_log_volume_eV": 0.68, "hydrostatic_bulk_modulus_GPa": 107}, "ground_state": {"method": "r²SCAN", "program": "dft", "energy_above_hull_meV_per_atom": 71, "band_gap_eV": 1.15, "magnetic_order": "none"}, "notes_on_the_results": {"notes": ["With 2% less and more volume (steps of 0.02 in ln V), and the shape and atoms relaxed, the pressure changes by +2.23 and −2.04 GPa, which is a bulk modulus of 107 GPa.", "The r²SCAN gap changes by −24 meV when squeezed and by +22 meV when stretched, so dE/d ln V is 1.14 eV and dE/dP is −10.6 meV per GPa.", "The least direct gap changes by −15 meV when squeezed and by +12 meV when stretched, so its dE/d ln V is 0.68 eV and its dE/dP is −6.4 meV per GPa.", "A slope of under 1 eV in the volume is within the method's error, so even its sign is unsure."]}, "run_times": {"this_property": ["r²SCAN relaxation in a fixed cell, 3 runs (14 atoms, 6×6×6 k-mesh): from 5 s (1 step) to 8 s (3 steps) on 16 vCPUs (AMD EPYC), summing to 21 s.", "r²SCAN single point with band energies, 3 runs (14 atoms, 4×4×4 k-mesh, bands at 25 k-points): 10 to 12 s each on 4 vCPUs (AMD EPYC), summing to 33 s.", "Together these used 7.8 vCPU-minutes."]}}